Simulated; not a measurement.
{"formula": "Rb2KTlI4", "space_group": "P2/m", "property": "Bader charges", "method": {"name": "r²SCAN+rVV10, with Bader's analysis of the density", "program": "our DFT code", "known_error": "In our tests on over 100 crystals, our DFT code's and VASP's mean charges of an element differed by 0.01 e in the median, and by about 0.3 e at most, in perchlorates, where our DFT code's match a calculation with all the electrons."}, "notes": ["A Bader charge is not an oxidation state: in a salt it's usually smaller, and in an alloy it also counts how the atoms share the space.", "Our own script averages the atoms' charges, and gives any maximum of the density on a bond between two like atoms of a non-metal or metalloid to those atoms.", "The values leave out spin–orbit coupling.", "The remaining notes are on the crystal's structure and ground state.", "Without spin–orbit coupling, the gap in r²SCAN+rVV10 of a halide of Tl or Pb is typically about 10% too narrow.", "With spin–orbit coupling a gap in r²SCAN+rVV10 is usually too narrow, so it needn't be nearer the real one than the gap without."], "structure": {"cell": {"a": 8.747, "b": 5.044, "c": 8.756, "beta": 109.39}, "sites": [["Rb", "1a", 0, 0, 0], ["Rb", "1f", 0, 0.5, 0.5], ["K", "1e", 0.5, 0.5, 0], ["Tl", "1g", 0.5, 0, 0.5], ["I", "2m", 0.2622, 0, 0.7542], ["I", "2n", 0.2618, 0.5, 0.2535]], "relaxed_in": "r²SCAN+rVV10", "starting_structure": "a calculated one from the Alexandria database"}, "values": {"mean_charges_e": {"Rb": 0.82, "K": 0.83, "Tl": 0.6, "I": -0.77}, "mean_basin_volumes_Å3": {"Rb": 30.4, "K": 23.1, "Tl": 34.7, "I": 60.7}}, "ground_state": {"method": "r²SCAN+rVV10", "program": "our DFT code", "energy_above_hull_meV_per_atom": 9, "magnetic_order": "none"}, "run_times": {"this_property": ["Our DFT code, r²SCAN+rVV10 single point with Bader charges (8 atoms, 120 k-points): 49 s on 4 vCPUs (Intel Xeon)."]}}